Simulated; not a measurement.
{"formula": "La2AuGa2", "space_group": "C2/m", "property": "plasma frequency and Fermi velocity", "method": {"name": "r²SCAN", "program": "The DFT code and BoltzTraP2 26.3.1", "known_error": "In our tests on 28 metals, its plasma frequencies missed the measured ones by 13% in the median and were mostly too high, most of all in the magnets Fe and FeSn, at 1.7 and 2.6 times the measured."}, "notes": ["BoltzTraP2 interpolated the bands from 642 irreducible k-points. The sums over the Fermi surface are at 300 K, without spin–orbit coupling. The plasma frequency is Drude's, unscreened. All electrons are taken to have one mean free path λ, which isn't calculated. Correlations that make electrons heavier are left out."], "values": {"plasma_frequency_eV": 2.19, "rms_fermi_velocity_1e5_m_per_s": 2.59, "resistivity_times_mean_free_path_1e-16_ohm_m2": 29.2, "lowest_plasma_frequency_eV": 1.65, "highest_plasma_frequency_eV": 2.6, "resistivity_times_mean_free_path_along_best_axis_1e-16_ohm_m2": 23.3, "resistivity_times_mean_free_path_along_worst_axis_1e-16_ohm_m2": 43.7}, "structure": {"cell": {"a": 11.091, "b": 4.604, "c": 11.45, "beta": 119.46}, "sites": [["La", "4i", 0.0379, 0, 0.3384], ["La", "4i", 0.195, 0, 0.1128], ["Au", "4i", 0.2601, 0, 0.6658], ["Ga", "4i", 0.3693, 0, 0.4382], ["Ga", "4i", 0.4825, 0, 0.1055]], "relaxed_in": "r²SCAN", "starting_structure": "a calculated one from the Alexandria database"}, "ground_state": {"method": "r²SCAN", "program": "dft", "energy_above_hull_meV_per_atom": 64, "magnetic_order": "none"}, "notes_on_the_results": {"notes": ["The plasma frequency is 2.60 eV along b, 2.21 at 4° from the normal to the bc plane and 1.65 at 4° from c, with a root mean square of 2.19. On their own k-mesh, these sums have 0.70 states per eV and atom at the Fermi level.", "The resistivity times λ is 23.3 × 10⁻¹⁶ Ω m² along b, 27.2 at 6° from the normal to the bc plane and 43.7 at 6° from c, with a harmonic mean of 29.2."]}, "run_times": {"this_property": ["r²SCAN single point with band energies, 5 runs (10 atoms, 200 k-points): from 13 s (bands at 86 k-points) to 31 s (bands at 320 k-points) on 16 vCPUs, summing to 2.1 min.", "BoltzTraP2, band interpolation and Boltzmann transport, 3 runs (10 atoms, 6 bands): from 3 s (86 irreducible k-points) to 5 s (642 irreducible k-points) on 4 vCPUs (AMD EPYC), summing to 11 s.", "Together these used 35 vCPU-minutes."]}}